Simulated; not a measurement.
{"formula": "CuPd2PtO6", "space_group": "Cmmm", "property": "magnetic ground state among collinear orders", "method": {"name": "r²SCAN+U (U = 3 eV on Cu)", "program": "dft", "known_error": "It can choose the wrong order, or give one to a crystal that really has none, and on three antiferromagnets of divalent Cu in our tests, r²SCAN with a U made the strongest coupling 1.3 to 1.9 times the measured one. Its competing phases and elements may have used any of our builds. Put on one zero, their energies agreed within 0.13 meV per atom in nine of ten, but about one magnetic run in fifty ended in another state."}, "notes": ["The moments are spins alone, and a site's is that within a sphere whose radius is about 0.4 of its atom's shortest bond.", "A label such as O1 counts that element's sites, in the structure's order.", "The values with spin–orbit coupling rest on a further run, with no atom moved and the spins started along c. All the others leave it out."], "caution": "Some of these results are doubtful; see the notes after them.", "structure": {"cell": {"a": 7.21, "b": 9.933, "c": 3.08}, "sites": [["Cu", "2a", 0, 0, 0], ["Pd", "4f", 0.25, 0.25, 0.5], ["Pt", "2b", 0.5, 0, 0], ["O", "4j", 0, 0.1449, 0.5], ["O", "8p", 0.2037, 0.3727, 0]], "relaxed_in": "r²SCAN+U (U = 3 eV on Cu)", "starting_structure": "a calculated one from the Open Quantum Materials Database"}, "values": {"magnetic_order": "ferromagnetic", "kind_of_order_is_decided_in_this_method": false, "net_moment_μB_per_formula_unit": 0.88, "magnetisation_T": 0.093, "site_moments_μB": {"Cu": 0.65, "O1": 0.13}, "spin_polarisation_at_fermi_level_percent": -39, "with_spin_orbit": {"sizes_of_spin_moments_μB": {"Cu": 0.64}, "net_spin_moment_μB_per_formula_unit": 0.87}, "without_it_on_the_same_k_points": {"sizes_of_spin_moments_μB": {"Cu": 0.65}, "net_spin_moment_μB_per_formula_unit": 0.91}, "list_of_orders": [{"order": "parallel spins", "energy_meV_per_magnetic_atom": 0}, {"order": "spins opposed in half of the Cu–Cu pairs at 3.08 Å and none at 6.14 Å", "energy_meV_per_magnetic_atom": 1.3}, {"order": "spins opposed in half of the Cu–Cu pairs at 3.08 Å and all at 6.14 Å", "energy_meV_per_magnetic_atom": 3.6}, {"order": "spins opposed in none of the Cu–Cu pairs at 3.08 Å and all at 6.14 Å", "energy_meV_per_magnetic_atom": 5.0}, {"order": "spins opposed in all of the Cu–Cu pairs at 3.08 Å and none at 6.14 Å", "energy_meV_per_magnetic_atom": 11.2}]}, "ground_state": {"method": "r²SCAN+U", "program": "dft", "energy_above_hull_meV_per_atom": 31}, "notes_on_the_results": {"notes": ["By their coarse meshes of k-points, the list's energies can be several meV off.", "The polarisation is averaged over about 0.1 eV, and is negative since it favours the minority spin.", "The magnetic order is undecided, since the lowest states are too close to rank with confidence. One of them has opposed spins and no net moment, and the values are for another.", "This is the lowest state found from 14 collinear starts. The list's distances and energies, per Cu, are from rougher runs with fewer k-points, on the structure relaxed from parallel spins. With the two compared states relaxed and with the full k-points, the best other state lies 1.2 meV per Cu higher. The list leaves out further states, from +9.4 up.", "The electrons with a U may settle in several states, and this is the lowest that a search found in this cell.", "The crystal comes out as a metal with its U, which suits insulators: a U favours moments, and an order of charges or orbitals that would open a gap can be missed."]}}